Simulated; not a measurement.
{"formula": "KNaCa2Cl6", "space_group": "R3", "property": "electric field gradients and quadrupole couplings", "method": {"name": "r²SCAN+rVV10", "program": "dft", "known_error": "In our tests on 74 crystals, 83 quadrupole couplings of various elements lay typically 10% from the measured ones, and within 25% four times in five, though small ones can be far off."}, "notes": ["The gradients are for atoms at rest. Vzz is the tensor's principal value of largest size. A coupling is the size of eQVzz/h, for the isotope's tabulated quadrupole moment Q (Stone, IAEA, INDC(NDS)-0833, 2021). A site's number counts its element's sites in the structure's order.", "The remaining notes are on the crystal's structure and ground state.", "The gap of a halide in r²SCAN+rVV10 is typically 25 to 35% too narrow, by our tests."], "caution": "Some of these results are doubtful; see the notes after them.", "values": {"sites": {"K": {"Vzz_1e21_V_per_m2": 1.4, "asymmetry": 0.0, "isotope": "39K", "quadrupole_coupling_size_MHz": 2.05, "highest_NQR_line_MHz": 1.02}, "Na": {"Vzz_1e21_V_per_m2": 0.21, "asymmetry": 0.0, "isotope": "23Na", "quadrupole_coupling_size_MHz": 0.531, "highest_NQR_line_MHz": 0.265}, "Ca1": {"Vzz_1e21_V_per_m2": 0.093, "asymmetry": 0.0, "isotope": "43Ca", "quadrupole_coupling_size_MHz": 0.092, "highest_NQR_line_MHz": 0.02}, "Ca2": {"Vzz_1e21_V_per_m2": 0.32, "asymmetry": 0.0, "isotope": "43Ca", "quadrupole_coupling_size_MHz": 0.313, "highest_NQR_line_MHz": 0.067}, "Cl1": {"Vzz_1e21_V_per_m2": 2.75, "asymmetry": 0.84, "Vzz_axis": "at 17° to its shortest bond (to Ca)", "isotope": "35Cl", "quadrupole_coupling_size_MHz": 5.43, "highest_NQR_line_MHz": 3.02}, "Cl2": {"Vzz_1e21_V_per_m2": 3.69, "asymmetry": 0.14, "Vzz_axis": "at 16° to its shortest bond (to Ca)", "isotope": "35Cl", "quadrupole_coupling_size_MHz": 7.3, "highest_NQR_line_MHz": 3.66}}}, "structure": {"cell": {"a": 7.173, "c": 18.578}, "sites": [["K", "3a", 0, 0, 0], ["Na", "3a", 0, 0, 0.4828], ["Ca", "3a", 0, 0, 0.2788], ["Ca", "3a", 0, 0, 0.7851], ["Cl", "9b", 0.0124, 0.3709, 0.5395], ["Cl", "9b", 0.0177, 0.6044, 0.0418]], "relaxed_in": "r²SCAN+rVV10", "starting_structure": "a calculated one from the Alexandria database"}, "ground_state": {"method": "r²SCAN+rVV10", "program": "dft", "energy_above_hull_meV_per_atom": 31, "magnetic_order": "none"}, "notes_on_the_results": {"notes": ["By Löwdin's projections, Cl1's p orbital along the axis of Vzz holds 1.83 electrons, and the two across it 1.90 each on average; Cl2's p orbital along the axis of Vzz holds 1.83 electrons, and the two across it 1.90 each on average. These counts move charge from anions to cations, so they compare only between sites with like neighbours, and to about 0.03 electron. In our tests an imbalance of under 0.2 electron followed the gradient poorly.", "Where the asymmetry is near 1, Vzz's sign and axis say little."]}, "run_times": {"this_property": ["r²SCAN+rVV10 single point with electric field gradients (10 atoms, 162 k-points): 41 s on 4 vCPUs (Intel Xeon).", "r²SCAN+rVV10 single point (10 atoms, 162 k-points): 51 s on 4 vCPUs (Intel Xeon).", "Together these used 6.1 vCPU-minutes."]}}